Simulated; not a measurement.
{"material": "β-Al₀.₅Ga₁.₅O₃/β-Al₀.₂₅In₀.₂₅Ga₁.₅O₃ on β-Ga₂O₃(010)", "family": "junctions of β-Ga₂O₃'s alloys", "design": {"substrate": "beta-Ga2O3", "face": "010", "first": "beta-Al0.5Ga1.5O3", "second": "beta-Al0.25In0.25Ga1.5O3"}, "junction": "β-Al₀.₅Ga₁.₅O₃/β-Al₀.₂₅In₀.₂₅Ga₁.₅O₃ on β-Ga₂O₃(010)", "structure": "β-gallia", "substrate": "β-Ga₂O₃", "face": "(010)", "method": {"program": "dft", "version": "0.2.0 for most permittivities and relaxations of superlattices", "settings": "PAW at 520 eV. Each layer is relaxed in r²SCAN as a strained bulk crystal. Its band edges are those of a dielectric-dependent hybrid, which is PBE0 with its share of exact exchange set once to the inverse of the layer's electronic permittivity in r²SCAN. r²SCAN adds the shifts from a finer k-mesh and from spin–orbit coupling. The potentials at the atoms of an r²SCAN superlattice line up the two layers, whose middles are held while the interfaces relax, and the barriers are the mean of its two interfaces'."}, "check_against_measurements": {"summary": "The barrier for electrons was compared with 10 measured junctions of β-(Al,Ga)₂O₃ on β-Ga₂O₃ (Bhuiyan et al., 2020, 2021 and 2023; Wakabayashi et al., 2018), each a valence offset from photoemission plus measured gaps, with up to 52% Al, which was rounded to eighths. Its mean error was 0.07 eV in a value and 0.12 eV in a change between two junctions, but nine of the ten come from one laboratory and are uncertain by 0.15 to 0.2 eV, and four are on (100), which isn't offered here since its calculated value depends by up to 0.2 eV on where the alloy's cell is cut. The barrier for holes, on which the type of alignment rests, failed its check, and the face's effect, alloys with In or more Al, other substrates and the gaps are unchecked.", "properties": {"barrier for electrons": {"bar": "met", "least_change_taken_as_resolved": "0.2 eV"}}, "failed": {"barrier for holes": "an error in a change of 0.133 eV, against a bar of 0.06 and 0.125 for predicting no change"}}, "warnings": "An alloy is one small ordered cell, the interfaces are undoped, and the atoms don't vibrate. Whether a layer could be grown, or would relax its strain, separate or take another structure, is untested.", "definitions": "The barrier for electrons is the second layer's conduction edge less the first's, and that for holes is the first's valence edge less the second's. Of the four methods, the last is the result, and the only one that the check against measurements speaks of. The substrate only sets the lattice in the plane. Strain is positive under tension, against a lattice that in an alloy is interpolated linearly between calculated ones.", "barriers_from_the_first_layer_into_the_second_eV": {"r²SCAN": {"electrons": -0.429, "holes": 0.117}, "HSE06": {"electrons": -0.431, "holes": 0.108}, "dielectric-dependent hybrid": {"electrons": -0.469, "holes": 0.045}, "that hybrid with spin–orbit coupling": {"electrons": -0.469, "holes": 0.045}}, "calculated_alignment": "between straddling and staggered, as one barrier is under 0.1 eV", "layers": [{"material": "β-Al₀.₅Ga₁.₅O₃", "is_an_ordered_model_of_an_alloy": true, "strains_along_the_cell_vectors_in_the_plane_percent": [0.83, 0.92], "principal_strains_in_the_plane_percent": [0.82, 0.96], "strain_along_the_growth_percent": -0.83, "mean_bonds_A": {"Al–O": 1.945, "Ga–O": 1.995, "Ga–O in tetrahedra": 1.848}, "electronic_permittivity_r2scan": 3.57, "share_of_exact_exchange": 0.28, "orbitals_of_the_edges_r2scan": {"valence": {"O 2p": 0.983, "Ga 4p": 0.006, "Ga 3d": 0.006}, "conduction": {"O 2s": 0.303, "O 2p": 0.046, "Al 3s": 0.075, "Ga 4s": 0.559, "Ga 4p": 0.016}}, "gap_eV": {"r²SCAN": 3.278, "HSE06": 4.406, "dielectric-dependent hybrid": 5.439, "that hybrid with spin–orbit coupling": 5.44}, "structure_before_relaxing_A": {"symbols": ["O", "O", "O", "O", "O", "O", "O", "O", "O", "O", "O", "O", "Al", "Al", "Ga", "Ga", "Ga", "Ga", "Ga", "Ga"], "cell": [[5.809, 0.0, 0.0], [-2.925066, 11.899769, 0.0], [0.0, 0.0, 2.991042]], "positions": [[0.156354, 1.963462, 0.0], [2.764431, 2.05866, 0.0], [0.04208, 5.902285, 0.0], [2.841854, 5.997484, 0.0], [0.119503, 9.841109, 0.0], [2.72758, 9.936307, 0.0], [4.304387, 0.047599, 1.495521], [1.582036, 3.891225, 1.495521], [4.190113, 3.986423, 1.495521], [-1.306179, 7.913346, 1.495521], [1.301898, 8.008545, 1.495521], [-1.420453, 11.85217, 1.495521], [2.990452, 4.045922, 0.0], [-0.106518, 7.853848, 0.0], [1.356015, 1.903963, 1.495521], [1.527919, 9.995806, 1.495521], [4.354899, 1.070979, 0.0], [-1.470965, 10.82879, 0.0], [-0.008432, 4.878905, 1.495521], [2.892366, 7.020864, 1.495521]]}, "structure_after_relaxing_A": {"symbols": ["O", "O", "O", "O", "O", "O", "O", "O", "O", "O", "O", "O", "Al", "Al", "Ga", "Ga", "Ga", "Ga", "Ga", "Ga"], "cell": [[5.809, 0.0, 0.0], [-2.925066, 11.899769, 0.0], [0.0, 0.0, 2.982012]], "positions": [[0.155898, 1.981749, 0.0], [2.794061, 2.137197, 0.0], [0.035914, 5.950538, 0.0], [2.84802, 5.949231, 0.0], [0.089873, 9.762572, 0.0], [2.728036, 9.91802, 0.0], [4.297626, 0.031885, 1.491006], [1.61184, 3.928555, 1.491006], [4.146273, 4.044425, 1.491006], [-1.262339, 7.855344, 1.491006], [1.272094, 7.971214, 1.491006], [-1.413692, 11.867884, 1.491006], [2.977465, 4.0897, 0.0], [-0.093531, 7.810069, 0.0], [1.386395, 1.920402, 1.491006], [1.497539, 9.979367, 1.491006], [4.353545, 1.100213, 0.0], [-1.469611, 10.799557, 0.0], [-0.017654, 4.879998, 1.491006], [2.901588, 7.019771, 1.491006]]}}, {"material": "β-Al₀.₂₅In₀.₂₅Ga₁.₅O₃", "is_an_ordered_model_of_an_alloy": true, "strains_along_the_cell_vectors_in_the_plane_percent": [-0.5, -1.02], "principal_strains_in_the_plane_percent": [-1.34, -0.37], "strain_along_the_growth_percent": 0.46, "mean_bonds_A": {"In–O": 2.131, "Ga–O": 2.003, "Al–O": 1.948, "Ga–O in tetrahedra": 1.842}, "electronic_permittivity_r2scan": 3.69, "share_of_exact_exchange": 0.271, "orbitals_of_the_edges_r2scan": {"valence": {"O 2p": 0.985, "Ga 3d": 0.011}, "conduction": {"O 2s": 0.306, "O 2p": 0.038, "In 5s": 0.12, "Ga 4s": 0.487, "Ga 4p": 0.011, "Al 3s": 0.038}}, "gap_eV": {"r²SCAN": 2.966, "HSE06": 4.083, "dielectric-dependent hybrid": 5.015, "that hybrid with spin–orbit coupling": 5.016}, "structure_before_relaxing_A": {"symbols": ["O", "O", "O", "O", "O", "O", "O", "O", "O", "O", "O", "O", "In", "Ga", "Ga", "Al", "Ga", "Ga", "Ga", "Ga"], "cell": [[5.809, 0.0, 0.0], [-2.925066, 11.899769, 0.0], [0.0, 0.0, 3.08582]], "positions": [[0.156354, 1.963462, 0.0], [2.764431, 2.05866, 0.0], [0.04208, 5.902285, 0.0], [2.841854, 5.997484, 0.0], [0.119503, 9.841109, 0.0], [2.72758, 9.936307, 0.0], [4.304387, 0.047599, 1.54291], [1.582036, 3.891225, 1.54291], [4.190113, 3.986423, 1.54291], [-1.306179, 7.913346, 1.54291], [1.301898, 8.008545, 1.54291], [-1.420453, 11.85217, 1.54291], [2.990452, 4.045922, 0.0], [-0.106518, 7.853848, 0.0], [1.356015, 1.903963, 1.54291], [1.527919, 9.995806, 1.54291], [4.354899, 1.070979, 0.0], [-1.470965, 10.82879, 0.0], [-0.008432, 4.878905, 1.54291], [2.892366, 7.020864, 1.54291]]}, "structure_after_relaxing_A": {"symbols": ["O", "O", "O", "O", "O", "O", "O", "O", "O", "O", "O", "O", "In", "Ga", "Ga", "Al", "Ga", "Ga", "Ga", "Ga"], "cell": [[5.809, 0.0, 0.0], [-2.925066, 11.899769, 0.0], [0.0, 0.0, 3.084163]], "positions": [[0.108369, 1.820526, 0.0], [2.705071, 1.898684, 0.0], [0.097661, 5.990014, 0.0], [2.887297, 6.192791, 0.0], [0.155158, 9.88106, 0.0], [2.656668, 9.942785, 0.0], [4.295977, -0.058725, 1.542082], [1.487696, 3.821811, 1.542082], [4.365185, 3.966412, 1.542082], [-1.253187, 8.006634, 1.542082], [1.317648, 8.125497, 1.542082], [-1.466552, 11.758752, 1.542082], [2.988538, 4.06399, 0.0], [-0.062183, 7.920304, 0.0], [1.283253, 1.776055, 1.542082], [1.506962, 10.015277, 1.542082], [4.30332, 0.946083, 0.0], [-1.503131, 10.758053, 0.0], [0.044103, 4.976214, 1.542082], [2.921489, 7.195474, 1.542082]]}}], "superlattice": {"thicknesses_A": {"β-Al₀.₂₅In₀.₂₅Ga₁.₅O₃": 10.8, "β-Al₀.₅Ga₁.₅O₃": 10.4}, "atoms_held": [2, 5, 9, 12, 16, 19, 22, 25, 29, 32, 36, 39, 44, 47, 50, 53, 58, 61, 64, 67, 71, 74, 78, 81, 85, 88, 93, 96, 100, 103, 107, 110, 113, 116, 121, 124, 127, 130, 135, 138], "structure_before_relaxing_A": {"symbols": ["O", "O", "O", "O", "O", "O", "O", "O", "O", "O", "O", "O", "O", "O", "O", "O", "O", "O", "O", "O", "O", "O", "O", "O", "O", "O", "O", "O", "O", "O", "O", "O", "O", "O", "O", "O", "O", "O", "O", "O", "O", "O", "In", "In", "In", "In", "Ga", "Ga", "Ga", "Ga", "Ga", "Ga", "Al", "Al", "Al", "Al", "Ga", "Ga", "Ga", "Ga", "Ga", "Ga", "Ga", "Ga", "Ga", "Ga", "Ga", "Ga", "Ga", "Ga", "O", "O", "O", "O", "O", "O", "O", "O", "O", "O", "O", "O", "O", "O", "O", "O", "O", "O", "O", "O", "O", "O", "O", "O", "O", "O", "O", "O", "O", "O", "O", "O", "O", "O", "O", "O", "O", "O", "O", "O", "O", "O", "Al", "Al", "Al", "Al", "Al", "Al", "Al", "Ga", "Ga", "Ga", "Ga", "Ga", "Ga", "Ga", "Ga", "Ga", "Ga", "Ga", "Ga", "Ga", "Ga", "Ga", "Ga", "Ga", "Ga", "Ga", "Ga", "Ga"], "cell": [[5.809, 0.0, 0.0], [-2.925066, 11.899769, 0.0], [0.0, 0.0, 21.231612]], "positions": [[0.108369, 1.820526, -0.0], [0.108369, 1.820526, 3.084163], [0.108369, 1.820526, 6.168326], [0.108369, 1.820526, 9.252489], [2.705071, 1.898684, 3.084163], [2.705071, 1.898684, 6.168326], [2.705071, 1.898684, 9.252489], [0.097661, 5.990014, -0.0], [0.097661, 5.990014, 3.084163], [0.097661, 5.990014, 6.168326], [0.097661, 5.990014, 9.252489], [2.887297, 6.192791, 3.084163], [2.887297, 6.192791, 6.168326], [2.887297, 6.192791, 9.252489], [0.155158, 9.88106, -0.0], [0.155158, 9.88106, 3.084163], [0.155158, 9.88106, 6.168326], [0.155158, 9.88106, 9.252489], [2.656668, 9.942785, 3.084163], [2.656668, 9.942785, 6.168326], [2.656668, 9.942785, 9.252489], [1.370911, 11.841044, 1.542082], [1.370911, 11.841044, 4.626245], [1.370911, 11.841044, 7.710408], [1.487696, 3.821811, 1.542082], [1.487696, 3.821811, 4.626245], [1.487696, 3.821811, 7.710408], [1.487696, 3.821811, 10.794571], [4.365185, 3.966412, 1.542082], [4.365185, 3.966412, 4.626245], [4.365185, 3.966412, 7.710408], [-1.253187, 8.006634, 1.542082], [-1.253187, 8.006634, 4.626245], [-1.253187, 8.006634, 7.710408], [-1.253187, 8.006634, 10.794571], [1.317648, 8.125497, 1.542082], [1.317648, 8.125497, 4.626245], [1.317648, 8.125497, 7.710408], [-1.466552, 11.758752, 1.542082], [-1.466552, 11.758752, 4.626245], [-1.466552, 11.758752, 7.710408], [-1.466552, 11.758752, 10.794571], [2.988538, 4.06399, -0.0], [2.988538, 4.06399, 3.084163], [2.988538, 4.06399, 6.168326], [2.988538, 4.06399, 9.252489], [-0.062183, 7.920304, 3.084163], [-0.062183, 7.920304, 6.168326], [-0.062183, 7.920304, 9.252489], [1.283253, 1.776055, 1.542082], [1.283253, 1.776055, 4.626245], [1.283253, 1.776055, 7.710408], [1.506962, 10.015277, 1.542082], [1.506962, 10.015277, 4.626245], [1.506962, 10.015277, 7.710408], [1.506962, 10.015277, 10.794571], [4.30332, 0.946083, -0.0], [4.30332, 0.946083, 3.084163], [4.30332, 0.946083, 6.168326], [4.30332, 0.946083, 9.252489], [-1.503131, 10.758053, 3.084163], [-1.503131, 10.758053, 6.168326], [-1.503131, 10.758053, 9.252489], [0.044103, 4.976214, 1.542082], [0.044103, 4.976214, 4.626245], [0.044103, 4.976214, 7.710408], [2.921489, 7.195474, 1.542082], [2.921489, 7.195474, 4.626245], [2.921489, 7.195474, 7.710408], [2.921489, 7.195474, 10.794571], [0.155898, 1.981749, 12.285577], [0.155898, 1.981749, 15.267589], [0.155898, 1.981749, 18.2496], [2.794061, 2.137197, 12.285577], [2.794061, 2.137197, 15.267589], [2.794061, 2.137197, 18.2496], [2.794061, 2.137197, 0.0], [0.035914, 5.950538, 12.285577], [0.035914, 5.950538, 15.267589], [0.035914, 5.950538, 18.2496], [2.84802, 5.949231, 12.285577], [2.84802, 5.949231, 15.267589], [2.84802, 5.949231, 18.2496], [2.84802, 5.949231, 0.0], [0.089873, 9.762572, 12.285577], [0.089873, 9.762572, 15.267589], [0.089873, 9.762572, 18.2496], [2.728036, 9.91802, 12.285577], [2.728036, 9.91802, 15.267589], [2.728036, 9.91802, 18.2496], [2.728036, 9.91802, 0.0], [4.297626, 0.031885, 10.794571], [4.297626, 0.031885, 13.776583], [4.297626, 0.031885, 16.758595], [4.297626, 0.031885, 19.740606], [1.61184, 3.928555, 13.776583], [1.61184, 3.928555, 16.758595], [1.61184, 3.928555, 19.740606], [4.146273, 4.044425, 10.794571], [4.146273, 4.044425, 13.776583], [4.146273, 4.044425, 16.758595], [4.146273, 4.044425, 19.740606], [-1.262339, 7.855344, 13.776583], [-1.262339, 7.855344, 16.758595], [-1.262339, 7.855344, 19.740606], [1.272094, 7.971214, 10.794571], [1.272094, 7.971214, 13.776583], [1.272094, 7.971214, 16.758595], [1.272094, 7.971214, 19.740606], [-1.413692, 11.867884, 13.776583], [-1.413692, 11.867884, 16.758595], [-1.413692, 11.867884, 19.740606], [2.977465, 4.0897, 12.285577], [2.977465, 4.0897, 15.267589], [2.977465, 4.0897, 18.2496], [-0.093531, 7.810069, 12.285577], [-0.093531, 7.810069, 15.267589], [-0.093531, 7.810069, 18.2496], [-0.093531, 7.810069, 0.0], [1.386395, 1.920402, 10.794571], [1.386395, 1.920402, 13.776583], [1.386395, 1.920402, 16.758595], [1.386395, 1.920402, 19.740606], [1.497539, 9.979367, 13.776583], [1.497539, 9.979367, 16.758595], [1.497539, 9.979367, 19.740606], [4.353545, 1.100213, 12.285577], [4.353545, 1.100213, 15.267589], [4.353545, 1.100213, 18.2496], [-1.469611, 10.799557, 12.285577], [-1.469611, 10.799557, 15.267589], [-1.469611, 10.799557, 18.2496], [-1.469611, 10.799557, 0.0], [-0.017654, 4.879998, 10.794571], [-0.017654, 4.879998, 13.776583], [-0.017654, 4.879998, 16.758595], [-0.017654, 4.879998, 19.740606], [2.901588, 7.019771, 13.776583], [2.901588, 7.019771, 16.758595], [2.901588, 7.019771, 19.740606]]}, "structure_after_relaxing_A": {"symbols": ["O", "O", "O", "O", "O", "O", "O", "O", "O", "O", "O", "O", "O", "O", "O", "O", "O", "O", "O", "O", "O", "O", "O", "O", "O", "O", "O", "O", "O", "O", "O", "O", "O", "O", "O", "O", "O", "O", "O", "O", "O", "O", "In", "In", "In", "In", "Ga", "Ga", "Ga", "Ga", "Ga", "Ga", "Al", "Al", "Al", "Al", "Ga", "Ga", "Ga", "Ga", "Ga", "Ga", "Ga", "Ga", "Ga", "Ga", "Ga", "Ga", "Ga", "Ga", "O", "O", "O", "O", "O", "O", "O", "O", "O", "O", "O", "O", "O", "O", "O", "O", "O", "O", "O", "O", "O", "O", "O", "O", "O", "O", "O", "O", "O", "O", "O", "O", "O", "O", "O", "O", "O", "O", "O", "O", "O", "O", "Al", "Al", "Al", "Al", "Al", "Al", "Al", "Ga", "Ga", "Ga", "Ga", "Ga", "Ga", "Ga", "Ga", "Ga", "Ga", "Ga", "Ga", "Ga", "Ga", "Ga", "Ga", "Ga", "Ga", "Ga", "Ga", "Ga"], "cell": [[5.809, 0.0, 0.0], [-2.925066, 11.899769, 0.0], [0.0, 0.0, 21.231612]], "positions": [[0.114651, 1.891038, 0.034644], [0.101612, 1.83401, 3.097993], [0.108369, 1.820526, 6.168326], [0.107707, 1.878348, 9.247264], [2.704814, 1.91101, 3.099584], [2.705071, 1.898684, 6.168326], [2.720533, 1.924561, 9.245347], [0.059145, 5.990224, 0.007503], [0.099538, 5.983802, 3.089106], [0.097661, 5.990014, 6.168326], [0.060891, 5.931597, 9.271488], [2.895297, 6.200902, 3.090392], [2.887297, 6.192791, 6.168326], [2.867052, 6.182578, 9.223537], [0.118552, 9.802456, 0.069668], [0.149509, 9.872117, 3.08465], [0.155158, 9.88106, 6.168326], [0.141834, 9.855092, 9.26188], [2.657261, 9.924018, 3.096908], [2.656668, 9.942785, 6.168326], [2.653693, 9.941975, 9.231418], [1.365717, 11.836523, 1.566028], [1.370911, 11.841044, 4.626245], [1.368023, 11.838103, 7.709304], [1.502386, 3.836202, 1.539254], [1.487696, 3.821811, 4.626245], [1.503174, 3.824929, 7.728499], [1.556299, 3.875056, 10.914241], [4.376423, 3.953085, 1.52986], [4.365185, 3.966412, 4.626245], [4.355966, 3.959536, 7.731817], [-1.220343, 7.959898, 1.499351], [-1.253187, 8.006634, 4.626245], [-1.251334, 7.99768, 7.718966], [-1.260083, 7.918867, 10.837898], [1.293433, 8.09535, 1.519657], [1.317648, 8.125497, 4.626245], [1.308186, 8.118072, 7.712627], [-1.462233, 11.787239, 1.573998], [-1.466552, 11.758752, 4.626245], [-1.467218, 11.772233, 7.704773], [-1.442084, 11.812935, 10.750312], [3.015473, 4.079688, -0.03228], [2.996801, 4.079549, 3.075144], [2.988538, 4.06399, 6.168326], [3.012416, 4.080714, 9.312294], [-0.069749, 7.904245, 3.073139], [-0.062183, 7.920304, 6.168326], [-0.084902, 7.872259, 9.279134], [1.292633, 1.810812, 1.572634], [1.283253, 1.776055, 4.626245], [1.291223, 1.798821, 7.703257], [1.482545, 9.994363, 1.581554], [1.506962, 10.015277, 4.626245], [1.501524, 10.004449, 7.70275], [1.484884, 9.990777, 10.744121], [4.326109, 0.984213, 0.059374], [4.299716, 0.958028, 3.097331], [4.30332, 0.946083, 6.168326], [4.32003, 0.959303, 9.236491], [-1.509198, 10.756407, 3.092757], [-1.503131, 10.758053, 6.168326], [-1.505291, 10.764097, 9.237877], [0.050422, 4.979134, 1.542375], [0.044103, 4.976214, 4.626245], [0.045603, 4.960722, 7.706608], [2.926106, 7.214152, 1.555574], [2.921489, 7.195474, 4.626245], [2.916885, 7.198853, 7.703146], [2.903485, 7.108168, 10.804908], [0.149328, 1.902503, 12.274305], [0.155898, 1.981749, 15.267589], [0.158809, 1.919425, 18.247221], [2.785831, 2.099987, 12.286495], [2.794061, 2.137197, 15.267589], [2.782524, 2.112685, 18.251583], [2.718366, 1.928659, 0.042505], [0.064614, 6.006197, 12.300227], [0.035914, 5.950538, 15.267589], [0.062652, 6.001586, 18.220891], [2.846432, 5.963807, 12.258178], [2.84802, 5.949231, 15.267589], [2.853422, 5.972969, 18.276914], [2.862531, 6.166213, 0.06216], [0.109767, 9.790477, 12.243323], [0.089873, 9.762572, 15.267589], [0.096192, 9.773396, 18.240907], [2.686269, 9.934325, 12.205192], [2.728036, 9.91802, 15.267589], [2.727188, 9.898107, 18.263915], [2.684957, 9.925442, 0.111524], [4.288885, -0.046889, 10.77429], [4.292414, 0.025635, 13.778968], [4.297626, 0.031885, 16.758595], [4.289855, 0.004645, 19.744493], [1.609279, 3.924691, 13.782028], [1.61184, 3.928555, 16.758595], [1.555994, 3.887675, 19.611314], [4.249841, 4.012327, 10.995053], [4.149277, 4.05784, 13.807338], [4.146273, 4.044425, 16.758595], [4.263533, 4.016416, 19.535552], [-1.265165, 7.874299, 13.77933], [-1.262339, 7.855344, 16.758595], [-1.231987, 7.913525, 19.742595], [1.299529, 8.068774, 10.816334], [1.279754, 7.987077, 13.776183], [1.272094, 7.971214, 16.758595], [1.274004, 8.013714, 19.751167], [-1.4233, 11.837681, 13.757817], [-1.413692, 11.867884, 16.758595], [-1.445104, 11.803065, 19.769837], [2.970073, 4.069358, 12.350331], [2.977465, 4.0897, 15.267589], [2.96936, 4.082486, 18.195031], [-0.072644, 7.861826, 12.304535], [-0.093531, 7.810069, 15.267589], [-0.082684, 7.847985, 18.23373], [-0.059469, 7.876718, 0.004889], [1.334399, 1.842093, 10.761087], [1.379006, 1.886626, 13.763511], [1.386395, 1.920402, 16.758595], [1.339727, 1.844429, 19.756247], [1.507931, 9.991816, 13.756313], [1.497539, 9.979367, 16.758595], [1.510493, 9.992587, 19.778033], [4.332749, 1.051565, 12.255186], [4.353545, 1.100213, 15.267589], [4.338223, 1.087346, 18.258169], [-1.487333, 10.770795, 12.256746], [-1.469611, 10.799557, 15.267589], [-1.47371, 10.788428, 18.247046], [-1.487229, 10.761825, 0.05507], [0.014467, 4.921583, 10.827944], [-0.015162, 4.89349, 13.769896], [-0.017654, 4.879998, 16.758595], [0.01974, 4.943467, 19.705124], [2.905104, 7.020027, 13.769883], [2.901588, 7.019771, 16.758595], [2.923288, 7.11249, 19.729897]]}}, "run_times": ["r²SCAN relaxation of a strained layer in the DFT code (20 atoms): 44 s on 16 vCPUs (AMD EPYC).", "r²SCAN bands and permittivity of a strained layer in the DFT code (20 atoms): 293 s on 16 vCPUs (AMD EPYC).", "r²SCAN, HSE06, dielectric-dependent hybrid and spin–orbit levels of a strained layer in the DFT code (20 atoms): 68 s on 16 vCPUs (AMD EPYC).", "r²SCAN relaxation of a strained layer in the DFT code (20 atoms): 48 s on 16 vCPUs (AMD EPYC).", "r²SCAN bands and permittivity of a strained layer in the DFT code (20 atoms): 122 s on 16 vCPUs (AMD EPYC).", "r²SCAN, HSE06, dielectric-dependent hybrid and spin–orbit levels of a strained layer in the DFT code (20 atoms): 103 s on 16 vCPUs (AMD EPYC).", "r²SCAN relaxation of the superlattice (140 atoms): 154 s on 16 vCPUs (Intel Xeon)."]}